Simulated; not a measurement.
{"material": "amorphous Mo₄₆B₃₄Al₂₀", "nominal_atomic_percent": {"Al": 20.0, "B": 34.0, "Mo": 46.0}, "how_its_cells_were_made": "The learned potential PET-MAD-S 1.6 cooled 6 melts of about 100 atoms (starting temperature 3500 to 3800 K) at 96 to 100 K/ps, with its pressure corrected to DFT's, to 45% of their starting temperature, and then to 300 K in a few ps. VASP, in r²SCAN at one k-point, without spin, then relaxed each glass's atoms and volume at 0 K. So fast a quench leaves more disorder than a real glass has, and the composition may really crystallise or unmix.", "cell": "Number 2 of 5. One cell's values scatter about the glass's.", "atoms_in_the_cell": {"Al": 20, "B": 34, "Mo": 46}, "structure": {"method": "A learned potential's quench, relaxed in r²SCAN by VASP.", "cubic_cell_side_angstrom": 10.737, "positions_angstrom": {"Al": [[3.89, 8.92, 1.81], [1.94, 6.57, 3.25], [3.66, 8.05, 10.04], [7.14, 8.22, 6.87], [10.13, 7.51, 10.37], [5.76, 4.39, 10.17], [5.52, 2.34, 8.37], [8.61, 8.75, 1.28], [3.32, 4.85, 1.73], [6.97, 0.19, 6.84], [3.95, 0.43, 7.06], [1.47, 6.38, 0.56], [7.94, 1.19, 9.08], [1.62, 9.31, 0.49], [5.1, 6.46, 0.77], [4.7, 3.0, 3.01], [2.5, 5.97, 6.61], [4.04, 0.09, 10.21], [0.48, 2.78, 6.59], [7.7, 4.56, 8.49]], "B": [[9.05, 8.9, 7.15], [10.51, 6.35, 3.63], [8.61, 0.21, 3.03], [0.24, 9.68, 4.29], [0.84, 1.08, 8.32], [7.05, 2.41, 2.12], [0.49, 6.45, 7.0], [5.93, 2.93, 0.99], [3.22, 7.19, 4.78], [9.6, 5.03, 9.91], [9.68, 4.16, 7.53], [3.04, 3.7, 6.35], [6.59, 3.97, 6.64], [4.4, 10.3, 3.31], [10.24, 8.86, 8.46], [4.56, 1.07, 4.04], [8.76, 3.11, 4.69], [6.67, 5.8, 6.86], [6.67, 8.18, 4.74], [10.07, 1.74, 0.55], [10.73, 4.94, 6.38], [0.86, 2.11, 3.15], [10.16, 7.84, 4.43], [6.92, 7.31, 1.81], [1.27, 0.44, 3.92], [7.4, 3.31, 3.52], [6.99, 6.61, 5.3], [1.86, 3.39, 9.89], [6.3, 0.01, 10.04], [3.79, 7.05, 8.09], [6.19, 1.8, 10.37], [2.19, 3.35, 2.99], [8.61, 4.61, 3.58], [10.45, 6.38, 5.42]], "Mo": [[0.3, 8.49, 6.34], [4.98, 7.07, 6.1], [0.72, 4.94, 8.65], [5.94, 6.81, 8.87], [2.66, 2.45, 8.08], [10.03, 1.19, 4.68], [5.12, 2.41, 5.81], [10.17, 10.51, 10.08], [8.0, 9.13, 9.27], [8.28, 3.3, 0.08], [3.43, 4.81, 4.52], [6.03, 8.84, 0.37], [7.8, 6.32, 10.6], [10.73, 0.04, 2.14], [0.77, 3.43, 1.19], [7.03, 1.31, 4.17], [6.95, 4.77, 1.99], [0.2, 4.2, 4.19], [8.24, 6.97, 3.54], [9.28, 2.61, 2.5], [2.44, 9.23, 4.03], [9.28, 6.71, 8.03], [1.45, 7.46, 8.75], [8.25, 2.47, 6.8], [8.69, 9.53, 4.88], [5.2, 9.21, 8.31], [3.84, 2.69, 0.2], [2.11, 10.05, 8.66], [4.71, 4.75, 7.48], [8.51, 5.04, 5.84], [1.58, 1.24, 10.52], [8.0, 0.55, 0.88], [5.41, 0.78, 1.64], [6.7, 9.52, 2.92], [1.39, 0.22, 6.19], [9.77, 0.23, 7.42], [0.13, 8.1, 2.31], [3.28, 5.26, 9.67], [2.79, 0.98, 2.32], [6.1, 4.78, 4.53], [5.21, 7.09, 3.36], [3.03, 8.69, 6.54], [9.76, 5.4, 1.68], [2.5, 2.13, 4.84], [10.21, 2.64, 9.18], [5.27, 9.87, 5.21]]}}, "density": {"method": "The volume that VASP's r²SCAN gave after the learned potential's quench.", "known_error": "Against 31 measured amorphous metals it was 3% high on average, and its root-mean-square error in a change was 9%.", "g_per_cm3": 7.14}, "resistivity": {"method": "Calculated by the Kubo–Greenwood formula, in r²SCAN without spin, by our plane-wave PAW DFT code, at 500 eV on a shifted 3×3×3 mesh. The formula's delta function is broadened to a half-width of 0.1 eV at 1/e of its height. The conductivity is averaged over the axes. The structure is VASP's relaxed one, with no thermal motion, so the temperature enters only by the Fermi function. Spin–orbit coupling, localisation beyond the cell, and a real sample's impurities, voids and surfaces are left out.", "known_error": "It narrowly missed our bar on 93 measured amorphous metals with under 40% of Mn, Fe and Co. It was about 10% low on average, and the root-mean-square error of the logarithm was 26% (32% among films), against 53% for one constant. By a split made afterwards, the 71 that are based on transition metals give 21% against 28%, with 83% of clearly different pairs in the right order, where our bar is 85%. All ten that measure over 300 µΩ cm came out at 0.4 to 0.7 of that. Only one of the 93 held nitrogen, and none was a boride or phosphide of an early transition metal.", "cautions": ["Some of these results are doubtful; see the notes after them."], "at_300_k_microohm_cm": 229.0, "at_other_broadenings_microohm_cm": {"0.05 eV": 262.0, "0.2 eV": 207.0, "0.4 eV": 180.0}, "notes_on_the_results": {"cautions": ["In this cell, the program found no broadening at which the conductivity is level at 300 K.", "The ten checked alloys that were calculated at over 200 µΩ cm came out at 0.5 to 1.4 of their measured values, and mostly too low."]}}, "density_of_states": {"method": "Our sums over the same levels, in r²SCAN without spin, by our plane-wave PAW DFT code, each broadened by exp(−x²/s²) with s = 0.15 eV, and counting both spins.", "known_error": "It wasn't checked against measurements. A measured Sommerfeld coefficient is larger than the bare one, by the electrons' coupling to vibrations and spins.", "at_the_fermi_level_per_ev_and_atom": 0.42}, "run_times": ["r²SCAN ground state and Kubo–Greenwood sums in our DFT code (100 atoms): 105 s on 16 vCPUs (AMD EPYC)."]}